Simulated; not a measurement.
{"step": "CH3N* → CH3* + N*", "face": "NiAl(110)", "about": "Part of a network of reactions for the thermal atomic layer deposition of NiAl on itself. The slab was cut from the crystal at rev-vdW-DF2's lattice (a = 2.881 Å), and is 6.2 Å thick, with its lowest 50% of atoms held and Al and Ni outermost. In rev-vdW-DF2 it had the lowest surface energy of 8 endings of 5 low-index faces that aren't polar, each in its smallest cell, at chemical potentials midway between those of the film's equilibria with its two neighbouring solids. In rev-vdW-DF2's tests of this slab with Cl, CO and an adatom, a finer k-mesh than the energies' moved an energy of adsorption by up to 0.02 eV (1.2%), a wider cell (where the site was the same) by 0.01 eV (1.1%), and more held layers by 0.04 eV (2.9%), where the percentages are of those energies' mean size.", "method": "Plane-wave PAW DFT in our DFT code. rev-vdW-DF2 made the structures and vibrations, from starts that learned potentials proposed, and r²SCAN+rVV10, optB88-vdW and RPBE are single points on those structures. optB88-vdW is close kin to rev-vdW-DF2, so their agreement shows little, and RPBE has no dispersion, so it binds large fragments too weakly. A star marks what is adsorbed. Each fragment is alone in its cell on a clean face, where a film that grows is crowded and rough. Energies are electronic, with no zero-point energy unless they say so. The slab is Al32Ni32, with its lowest 32 atoms held, in a cell of 0.94 nm² by 22.5 Å, with a dipole correction. Its k-mesh is 2×2 shifted for structures and 3×3 for energies, which are extrapolated from a Gaussian smearing of 0.2 eV. Each energy had a search for lower electronic states. rev-vdW-DF2's also tested for a magnet, and the other methods have spin only where it found one. Wavenumbers are with the slab held still, so by the reduced mass the stretch of a bond to one of its atoms is too low, by up to about half where that atom is much the lighter. Reactants and products are each at their lowest found, and apart, from runs that aren't among those timed here. Atoms count as bonded within 1.22 times the sum of their covalent radii plus 0.1 Å, and hollows of different stacking aren't told apart.", "search": "The learned potential PET-MAD began 18 scans and 40 guesses with the bonds half made, and refined the lowest, which it also tried at 24 other places. Another learned potential climbed from 32 copies of the lowest tops. DFT tried 2 of the lowest paths, and a lower one may exist. Moves between sites and conformers are taken to be faster than the step. One calculator jumped between all these structures, which is the likely cause of any warning on its trajectory's energy.", "known_errors": ["Against 15 barriers of small molecules on Ru, Rh, Ir and NiAl, derived from measurements (three are those of functionals that match molecular beams, one of them RPBE), the mean absolute error was 0.41 eV (46% of the mean size) in rev-vdW-DF2, 0.50 (55%) in r²SCAN+rVV10, 0.35 (39%) in optB88-vdW and 0.16 (18%) in RPBE. On average rev-vdW-DF2 put the 7 from the gas 0.56 eV (77%) too low, the 5 splittings on the surface 0.29 eV (31%) too low and the 3 recombinations 0.28 eV (22%) too high. In rev-vdW-DF2, 29 differences between them of over 0.2 eV (0.87 on average) were 58% off, and 86% had the right sign. So rev-vdW-DF2 missed our pass mark (0.2 eV and 25%, with differences under 50% off and 85% right in sign). RPBE met it. Trends between faces are barely tested. No measured case had a halogen, a precursor or a large ligand, or was on Mo or a silicide.", "A random 162 steps were searched again on PET-MAD alone, about three times as hard and from another seed. In rev-vdW-DF2 its top was over 0.1 eV lower (about 14% of a typical barrier) in 24, and that much higher in 11. Only 10 of the lower ones were converged saddles that lead to the products, and those were at most 0.5 eV lower.", "As a test of the program alone, VASP made r²SCAN+rVV10 single points on the same structures for 1099 steps of smaller fragments without spin. Its barriers differed from our DFT code's by a mean 0.004 eV (0.6% of their mean size), and by at most 0.03."], "outcome": "The top is a saddle that was converged on DFT's forces, with a negative curvature along its mode. DFT relaxations from its two sides gave the structures before and after it. Those could stop at 0.05 eV/Å, so either may be a shelf and no true minimum.", "top_above_the_reactants_eV": {"rev-vdW-DF2": 1.94, "r²SCAN+rVV10": 1.97, "optB88-vdW": 1.98, "RPBE": 2.02, "range": "0.08 eV, 4% of their mean size (0.04 eV without RPBE)"}, "reaction_energy_eV": {"rev-vdW-DF2": 0.66, "r²SCAN+rVV10": 0.46, "optB88-vdW": 0.73, "RPBE": 0.87, "range": "0.41 eV, 60% of their mean size (0.27 eV without RPBE)", "signs": "agree"}, "rates": {"about": "By transition-state theory, at kT/h over the highest in free energy of the top and the two sides, with no tunnelling, diffusion or count of equivalent paths. Where two fragments meet, a constant is per site, and is to be multiplied by both coverages. The adsorbate's atoms vibrate harmonically on a rigid slab, with imaginary modes and those under 50 cm⁻¹ raised to that, which understates the entropy of what is loosely bound.", "°C": [200, 300, 400], "forward": {"rev-vdW-DF2_zero_point_change_to_the_top_eV": -0.12, "rev-vdW-DF2_prefactor_over_the_top_at_300_°C_per_s": "1.6e+13", "log10_rate_constant_per_s": {"rev-vdW-DF2": [-6.4, -2.9, -0.4], "r²SCAN+rVV10": [-6.6, -3.1, -0.6], "optB88-vdW": [-6.8, -3.2, -0.7], "RPBE": [-7.1, -3.5, -0.9], "range": [0.7, 0.6, 0.5], "range_without_RPBE": [0.4, 0.3, 0.3]}}, "backward": {"rev-vdW-DF2_zero_point_change_to_the_top_eV": 0.01, "rev-vdW-DF2_prefactor_over_the_top_at_300_°C_per_s": "1.6e+13", "log10_rate_constant_per_s": {"rev-vdW-DF2": [-0.6, 1.8, 3.6], "r²SCAN+rVV10": [-3.0, -0.1, 1.9], "optB88-vdW": [-0.3, 2.1, 3.8], "RPBE": [0.8, 3.0, 4.6], "range": [3.8, 3.1, 2.7], "range_without_RPBE": [2.7, 2.2, 1.9]}}}, "in_rev-vdW-DF2": {"apart": {"CH3N*": "N to 2 Al and 1 Ni", "CH3*": "C to 1 Al and 2 Ni", "N*": "N to 3 Al and 2 Ni"}, "along_the_path": {"before": {"eV_against_the_top_on_the_structures_mesh": -1.66, "parting_C1–N5_Å": 1.49, "bonded": "N to 2 Al and 2 Ni"}, "top": {"eV_against_the_top_on_the_structures_mesh": 0.0, "parting_C1–N5_Å": 2.05, "bonded": "C to 1 Ni; N to 2 Al and 2 Ni"}, "after": {"eV_against_the_top_on_the_structures_mesh": -1.2, "parting_C1–N5_Å": 3.37, "bonded": "C to 1 Al and 1 Ni; N to 3 Al and 2 Ni"}}, "at_the_top": {"bonds_to_the_slab_Å": {"C1–Ni(s)": [2.25], "N5–Ni(s)": [1.85, 1.91], "N5–Al(s)": [2.02, 2.02]}, "own_bonds_Å": {"C1–H2": 1.09, "C1–H3": 1.09, "C1–H4": 1.1}, "bader_charge_e": -1.57, "bader_charges_e": {"C1": -0.08, "H2": 0.04, "H3": 0.04, "H4": 0.05, "N5": -1.61}, "work_function_eV": {"clean": 4.89, "with_it": 4.5}, "d_band_centre_of_the_bonded_atoms_when_clean_eV": -1.53, "largest_move_of_a_slab_atom_Å": 0.49, "wavenumbers_cm-1": "518i 108 173 192 258 361 590 649 792 1097 1372 1376 2940 3060 3112", "structure_Å": "C1 0.00 0.00 2.28; H2 1.01 -0.15 2.66; H3 -0.48 0.90 2.66; H4 -0.63 -0.89 2.41; N5 0.63 0.90 0.55; Ni(s) -0.41 -0.57 0.14; Al(s) 2.23 -0.20 -0.01; Al(s) -0.93 2.04 -0.01; Ni(s) 1.67 2.37 -0.08"}}, "run_times": ["a search for a fragment's poses with the learned potential PET-MAD (69 atoms): 169 s on 16 vCPUs (AMD EPYC).", "a search for a step's saddles with the learned potential PET-MAD (69 atoms): 604 s on 16 vCPUs (AMD EPYC).", "rev-vdW-DF2 search for a saddle and its ends in our DFT code, with the learned potential PET-MAD choosing the steps (69 atoms): 569 s on 16 vCPUs (Intel Xeon).", "rev-vdW-DF2 relaxation of a slab in our DFT code (64 atoms): 23 s on 16 vCPUs (AMD EPYC).", "rev-vdW-DF2 single point on a slab in our DFT code, with a search for lower electronic states, 3 runs (64 to 69 atoms): 11 to 167 s each on 16 vCPUs (AMD EPYC).", "r²SCAN+rVV10 single point on a slab in our DFT code, with a search for lower electronic states, 2 runs (64 to 69 atoms): 71 to 97 s each on 16 vCPUs (AMD EPYC).", "optB88-vdW single point on a slab in our DFT code, with a search for lower electronic states, 2 runs (64 to 69 atoms): 18 to 39 s each on 16 vCPUs (AMD EPYC, Intel Xeon).", "RPBE single point on a slab in our DFT code, with a search for lower electronic states, 2 runs (64 to 69 atoms): 17 to 37 s each on 16 vCPUs (AMD EPYC).", "searches for saddles and their ends with a learned potential, and not DFT (69 atoms): 19 s on one shared H100.", "rev-vdW-DF2 force constants of an adsorbate by finite differences in our DFT code (69 atoms): 365 s on 16 vCPUs (Intel Xeon)."]}